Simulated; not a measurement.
{"formula": "CsLiCoBr4", "space_group": "P2_1/m", "property": "effective masses", "method": {"name": "r²SCAN+U+rVV10 without spin–orbit coupling or phonons, as the bare bands' conductivity masses, averaged over each edge's carriers at 300 K", "program": "The DFT code and BoltzTraP2 26.3.1"}, "notes": ["A carrier's mass is the harmonic mean over directions.", "The distance to the next band is the least at one k-point, among the states within 0.1 eV of the edge.", "The masses are averaged over magnetic domains.", "The moments are held in their order, which a real crystal may have lost at 300 K. Another order, even of nearly the same energy, can halve or double a heavy mass.", "Values are capped at 50 mₑ. A heavier mass is only rough, and the interpolation's noise can make it far too light.", "These masses can depend strongly on the U, and with the same U two codes differed by a quarter in one of our tests. Real carriers in such a crystal may hop as small polarons, which are left out.", "The remaining notes are on the crystal's structure and ground state.", "In our tests on five chlorides and bromides, the gap in r²SCAN with a U was up to 1.5 eV too narrow.", "r²SCAN+U+rVV10 can choose the wrong magnetic order, or give one to a crystal that really has none."], "caution": "Some of these results are doubtful; see the notes after them.", "values": {"electron_mass_mₑ": 28, "electron_masses_by_direction_mₑ": {"along [101]": 15, "along b": 27, "at 21° from a": "over 50"}, "electron_density_of_states_mass_mₑ": 13, "effective_density_of_conduction_states_at_300_K_per_cm3": 1.2e+21, "distance_to_the_next_conduction_band_of_its_spin_eV": 0.02, "hole_mass_mₑ": 1.8, "hole_masses_by_direction_mₑ": {"along b": 0.63, "along a": 17, "normal to the ab plane": "over 50"}, "hole_density_of_states_mass_mₑ": 4.9, "effective_density_of_valence_states_at_300_K_per_cm3": 2.7e+20, "distance_to_the_next_valence_band_of_its_spin_eV": 0.3}, "structure": {"cell": {"a": 6.184, "b": 7.445, "c": 9.725, "beta": 106.35}, "sites": [["Cs", "2e", 0.2255, 0.25, 0.396], ["Li", "2e", 0.6224, 0.25, 1.0004], ["Co", "2e", 0.1279, 0.25, 0.8005], ["Br", "2e", 0.0331, 0.25, 1.0216], ["Br", "2e", 0.8105, 0.25, 0.5921], ["Br", "4f", 0.3811, 0.0015, 0.7963]], "relaxed_in": "r²SCAN+U+rVV10 (U = 2.3 eV on Co)", "starting_structure": "a calculated one from the Alexandria database"}, "ground_state": {"method": "r²SCAN+U+rVV10", "program": "dft", "energy_above_hull_meV_per_atom": 43, "magnetic_order": "antiferromagnetic"}, "notes_on_the_results": {"notes": ["Electrons: 14.8 mₑ along [101], 26.6 along b and 510 at 21° from a, with a harmonic mean of 28.0. Their density-of-states mass, with all bands and valleys, is 13.4 mₑ. At the edge's own wavevector, the next band of its spin lies 0.10 eV higher. Among the states within 0.1 eV of the edge, that vertical distance falls to about 0.02 eV.", "Holes: 0.63 mₑ along b, 16.9 along a and 1200 normal to the ab plane, with a harmonic mean of 1.81. Their density-of-states mass, with all bands and valleys, is 4.88 mₑ. At the edge's own wavevector, the next band of its spin lies 0.55 eV lower. Among the states within 0.1 eV of the edge, that vertical distance falls to about 0.30 eV.", "The magnetic cell is twice as large as the crystal's primitive cell. That folds the bands, so the next band can be the same one, brought from another wavevector."], "on_the_method": {"known_error": "We have no test on magnets or on bands as narrow as its electrons', whose masses depend strongly on the functional and the U, and whose real carriers often hop as small polarons."}}, "run_times": {"this_property": ["r²SCAN+U+rVV10 single point with band energies, 6 runs (28 atoms, 48 k-points, spin-polarised): from 1.7 min (bands at 38 k-points) to 7.8 min (bands at 320 k-points) on 16 vCPUs (Intel Xeon), summing to 27 min.", "BoltzTraP2, band interpolation and Boltzmann transport (28 atoms, 18 bands, 760 irreducible k-points): 22 s on 4 vCPUs (AMD EPYC).", "Together these used 7.3 vCPU-hours."]}}